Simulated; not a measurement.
{"material": "amorphous Mo₅₂Zr₄₈", "family": "amorphous metals", "design": {"base": "Mo", "second": "Zr", "second_percent": 48, "third": null, "third_percent": 0, "fourth": null, "fourth_percent": 0}, "nominal_atomic_percent": {"Mo": 52.0, "Zr": 48.0}, "method": "One cell of this glass, which learned potentials quenched from the melt and DFT then relaxed. One cell's values scatter about the glass's. So fast a quench leaves more disorder than a real glass has, and the composition may really crystallise or unmix. VASP then calculated the cells in r²SCAN at one k-point, without spin. A cell counts as relaxed if no force is over 0.15 eV/Å. For the moduli, our DFT code relaxed the atoms of this cell further, to a tolerance of 0.01 eV/Å, in r²SCAN at one k-point, at VASP's volume and with spin treated as in VASP. Atoms moved by up to 0.41 Å, so the moduli are of a slightly different structure from the other values'. Our DFT code then relaxed the atoms again under each of six strains, at ±1%. A cell gives no moduli if an atom then moves by over 0.15 Å. One k-point is coarse for a metal, so a finer mesh could move the moduli either way. The moduli are Voigt's averages, an upper bound. Neighbours are counted within the mean of their solid-angle shells, and their means are over the atoms. The mean bond length averages each kind of bond's median. The formation energy is from the elements' crystals and molecules, whose runs had their own cutoff and k-meshes, with no correction.", "check_against_measurements": {"summary": "Against measurements on amorphous metals, this method's mean error, and its root-mean-square error in a change, were: density 3% high and 9% (31 cases); Young's modulus 9% low and 17% (58 cases, and 2 with no value). Over amorphous materials of all sorts, they were 1% high and 2% for 50 bond lengths, and 1% high and 13% for 53 coordination numbers. No formation energy or thermal conductivity was compared. Magnetisations were compared almost only for alloys rich in Fe, Co and Ni. The spins start parallel, so a dilute alloy can keep a moment here and really be no ferromagnet, as Co₄₅Y₅₅ did, with 0.12 T. Moduli for which DFT relaxed the atoms under strain, as here, weren't compared with measurements. In those that were, a learned potential proposed how the atoms shift, which relaxes them less fully, and so gives stiffer values. So this record's method is probably further below measured moduli, on average, than that comparison shows.", "properties": {"density": {"bar": "missed, with an error in a change of 9%, against a bar of 5.5% and 80% for predicting no change", "least_change_taken_as_resolved": "10%"}, "Young's modulus": {"bar": "unchecked", "least_change_taken_as_resolved": "22%"}}}, "atoms_in_the_cell": {"Mo": 52, "Zr": 48}, "density_g_per_cm3": 8.015, "youngs_modulus_gpa": 69.585, "mean_coordination": 12.58, "mean_bond_length_angstrom": 3.047, "formation_energy_ev_per_atom": 0.186, "bulk_modulus_gpa": 137.404, "shear_modulus_gpa": 24.578, "failures": [], "structure_from_the_learned_potential": {"cubic_cell_side_angstrom": 12.482, "positions_angstrom": {"Mo": [[1.467, 9.339, 8.755], [5.794, 2.881, 10.847], [7.817, 1.328, 9.122], [12.057, 10.06, 10.533], [9.495, 6.665, 3.892], [2.326, 0.117, 0.791], [9.454, 3.756, 3.454], [7.705, 6.293, 8.999], [0.859, 8.82, 4.438], [7.815, 8.797, 5.484], [2.673, 1.593, 7.901], [9.028, 7.589, 0.949], [5.971, 6.967, 6.404], [4.903, 12.059, 1.474], [7.127, 7.525, 3.41], [5.374, 4.319, 0.84], [3.093, 4.256, 11.24], [7.339, 11.178, 9.786], [11.889, 7.65, 9.568], [1.936, 10.354, 6.152], [5.074, 10.164, 5.794], [5.398, 1.289, 8.62], [6.189, 1.644, 1.139], [5.859, 8.691, 10.932], [2.689, 3.983, 4.46], [10.873, 1.619, 4.329], [1.311, 8.437, 11.491], [10.442, 1.755, 9.483], [1.832, 6.255, 4.418], [11.882, 5.336, 8.713], [10.707, 2.311, 1.383], [3.718, 12.231, 6.016], [3.849, 2.138, 0.144], [8.47, 1.526, 2.722], [8.819, 9.991, 7.374], [7.789, 11.854, 1.807], [11.387, 7.993, 12.461], [0.447, 0.741, 2.433], [2.984, 1.478, 10.366], [10.511, 12.333, 2.045], [11.887, 2.374, 6.796], [8.21, 3.655, 10.521], [3.374, 6.789, 11.911], [4.149, 5.37, 6.695], [3.744, 3.699, 8.773], [6.563, 3.172, 3.345], [3.624, 8.779, 10.1], [10.679, 3.419, 11.235], [10.056, 6.018, 10.54], [7.544, 5.399, 2.252], [8.038, 3.418, 0.706], [10.558, 8.581, 5.145]], "Zr": [[2.811, 11.196, 3.459], [0.428, 5.672, 11.865], [5.907, 0.431, 4.039], [5.322, 7.255, 1.31], [2.034, 6.199, 9.285], [3.467, 2.028, 2.822], [0.408, 7.305, 6.706], [3.96, 11.115, 8.484], [11.9, 7.013, 2.804], [1.414, 1.287, 5.248], [6.564, 3.918, 8.025], [6.188, 10.06, 3.168], [6.829, 11.924, 6.969], [12.056, 11.347, 4.512], [11.138, 4.944, 5.453], [8.834, 11.591, 4.632], [2.733, 4.895, 1.594], [0.596, 12.353, 8.296], [2.025, 7.785, 1.78], [9.742, 9.506, 2.683], [1.475, 4.256, 6.791], [8.635, 0.888, 11.948], [10.183, 0.339, 6.959], [3.466, 8.046, 7.223], [9.682, 3.873, 8.048], [2.098, 11.264, 10.955], [3.928, 8.224, 4.251], [7.71, 5.136, 5.43], [10.294, 5.121, 0.99], [0.377, 10.416, 1.285], [4.945, 5.352, 3.773], [8.165, 2.139, 5.748], [9.039, 8.623, 10.192], [11.986, 0.433, 11.706], [9.623, 7.071, 7.374], [7.131, 9.773, 0.264], [0.69, 3.032, 9.602], [3.81, 9.769, 0.584], [0.204, 3.637, 3.211], [6.383, 8.92, 8.26], [4.756, 2.675, 5.916], [5.103, 6.073, 9.683], [0.932, 2.758, 0.303], [10.009, 10.503, 12.378], [11.483, 9.866, 7.386], [5.378, 12.248, 11.196], [7.413, 6.145, 11.814], [10.027, 11.579, 9.571]]}}, "structure_relaxed_by_dft": {"cubic_cell_side_angstrom": 12.474, "positions_angstrom": {"Mo": [[1.483, 9.412, 8.748], [5.761, 2.826, 10.786], [7.919, 1.451, 9.124], [12.091, 10.09, 10.518], [9.429, 6.79, 3.874], [2.318, 0.154, 0.852], [9.434, 3.785, 3.442], [7.664, 6.388, 8.762], [0.75, 9.012, 4.346], [7.808, 8.756, 5.585], [2.543, 1.763, 7.724], [9.03, 7.483, 0.844], [5.938, 7.029, 6.45], [4.821, 12.013, 1.439], [7.029, 7.548, 3.5], [5.42, 4.208, 0.91], [3.084, 4.244, 11.24], [7.601, 11.05, 10.214], [11.918, 7.656, 9.55], [1.932, 10.298, 6.152], [5.185, 10.182, 5.85], [5.399, 1.366, 8.712], [6.19, 1.528, 1.051], [5.986, 8.337, 11.054], [2.722, 3.859, 4.644], [10.877, 1.598, 4.274], [1.305, 8.473, 11.518], [10.503, 1.813, 9.389], [1.757, 6.018, 4.218], [11.863, 5.317, 8.671], [10.713, 2.311, 1.368], [3.723, 12.246, 5.911], [3.92, 2.127, 0.047], [8.463, 1.46, 2.694], [8.817, 9.918, 7.493], [7.68, 11.773, 1.712], [11.36, 7.985, 0.024], [0.494, 0.833, 2.449], [3.018, 1.414, 10.16], [10.448, 12.33, 1.983], [11.858, 2.455, 6.669], [8.17, 3.61, 10.423], [3.325, 6.812, 11.888], [4.029, 5.433, 6.748], [3.704, 3.714, 8.731], [6.594, 3.125, 3.313], [3.726, 8.903, 10.22], [10.666, 3.468, 11.155], [10.027, 6.045, 10.553], [7.545, 5.42, 2.301], [8.061, 3.366, 0.71], [10.541, 8.726, 5.094]], "Zr": [[2.801, 11.154, 3.451], [0.405, 5.662, 11.852], [5.908, 0.366, 4.026], [5.288, 7.136, 1.314], [2.03, 6.277, 9.304], [3.48, 2.038, 2.802], [0.629, 7.343, 6.526], [3.801, 11.268, 8.425], [11.893, 6.986, 2.853], [1.393, 1.196, 5.271], [6.545, 3.969, 7.933], [6.037, 9.994, 3.225], [6.899, 12.022, 7.147], [11.953, 11.41, 4.475], [11.092, 4.994, 5.374], [8.743, 11.547, 4.655], [2.761, 4.819, 1.58], [0.583, 12.355, 8.345], [2.032, 7.762, 1.832], [9.674, 9.525, 2.631], [1.363, 4.351, 6.798], [8.718, 0.902, 11.911], [10.259, 0.332, 6.899], [3.598, 8.179, 7.451], [9.622, 3.932, 7.926], [2.133, 11.324, 11.004], [3.756, 8.131, 4.428], [7.716, 5.234, 5.459], [10.294, 5.095, 1.03], [0.327, 10.471, 1.323], [4.925, 5.256, 3.836], [8.169, 2.136, 5.71], [9.05, 8.547, 10.227], [11.989, 0.445, 11.672], [9.821, 7.081, 7.376], [7.104, 9.587, 0.447], [0.699, 3.071, 9.582], [3.753, 9.719, 0.619], [0.258, 3.623, 3.197], [6.376, 9.123, 8.446], [4.833, 2.574, 5.922], [5.114, 6.079, 9.669], [0.94, 2.765, 0.236], [9.967, 10.503, 12.316], [11.529, 9.841, 7.324], [5.355, 12.012, 11.119], [7.375, 5.907, 11.741], [10.001, 11.578, 9.496]]}}, "run_times": ["tight r²SCAN relaxation in our DFT code, 6 runs (100 atoms): 39 to 112 s each on 16 vCPUs (AMD EPYC, Intel Xeon).", "r²SCAN relaxations in our DFT code at a strain of each sign, 31 runs (100 atoms): 70 to 248 s each on 16 vCPUs (AMD EPYC, Intel Xeon)."]}